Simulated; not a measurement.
{"formula": "C8H24Cl2CuN4O8", "space_group": "P-1", "property": "orbital make-up of the electronic states", "method": {"name": "r²SCAN+rVV10, with Löwdin's projections of the states", "program": "our DFT code", "known_error": "In our tests on 61 crystals, our DFT code and VASP agreed within 0.05 eV on a centre and 1 point on a share nine times in ten, but another choice of orbitals often changes a share by 10 to 60% of itself, and typically moves a centre by 0.1 eV, or by 0.3 for an early metal's d and 0.7 for a metal's p."}, "notes": ["Our DFT code projects the states on free atoms' orbitals, made orthogonal by Löwdin's method, and our own script averages over energy, so counts and shares are approximate.", "A shell's centre is the mean energy of the middle 80% of its filled states, over all its element's atoms, and its marks are the means around their 10% and 90% points. Its count includes its share of the bonds, so a formally empty shell has one too.", "What a shell has below the lowest energy that is counted, as in the 2s bands of N, O and F, is left out, so its count can be short.", "Energies are from the valence-band top, and states are counted down to −12 eV. A shell may have gaps between its marks, so its centre is a mean and needn't be a level. Weight in a distant band can pull a mark far out, and the centre too.", "The shares of the highest filled and the lowest empty state are means over any states that are degenerate with them. Those within 0.3 eV can differ, since a flatter band nearby can outweigh that state.", "The rest of the states lies in shells that aren't named, such as most elements' outer s, or in no orbital, as between the atoms. Most metals' empty p shells aren't projected on, so their neighbours' counts and shares take in part of that weight.", "The remaining notes are on the crystal's structure and ground state.", "Without a U, the gap in r²SCAN+rVV10 of a compound with moments on an open d shell can be several times too narrow.", "r²SCAN+rVV10 can choose the wrong magnetic order, or give one to a crystal that really has none."], "caution": "The crystal's structure or ground state is in some doubt; see the notes after the results.", "structure": {"cell": {"a": 7.574, "b": 7.824, "c": 8.061, "alpha": 117.41, "beta": 95.97, "gamma": 104.49}, "sites": [["N", "2i", 0.1455, 0.2204, 0.2882], ["N", "2i", 0.2089, 0.0811, 0.8953], ["H", "2i", 0.0505, 0.3211, 0.5448], ["H", "2i", 0.0778, 0.672, 0.6487], ["H", "2i", 0.0893, 0.0606, 0.6404], ["H", "2i", 0.1648, 0.4768, 0.2561], ["H", "2i", 0.2004, -0.0084, 0.3349], ["H", "2i", 0.2555, 0.2337, 0.9424], ["H", "2i", 0.271, 0.9546, 0.6209], ["H", "2i", 0.3082, 0.532, 0.4774], ["H", "2i", 0.3205, 0.048, 0.9396], ["H", "2i", 0.3358, 0.2483, 0.5188], ["H", "2i", 0.3744, 0.4132, 0.2585], ["H", "2i", 0.3871, 0.1348, 0.2888], ["Cu", "1a", 0, 0, 0], ["C", "2i", 0.0083, 0.761, 0.6122], ["C", "2i", 0.1499, 0.9694, 0.6822], ["C", "2i", 0.2542, 0.4232, 0.3215], ["C", "2i", 0.2746, 0.1441, 0.3631], ["O", "2i", 0.1139, 0.7109, 0.997], ["O", "2i", 0.2467, 0.4481, 0.8641], ["O", "2i", 0.3856, 0.764, 0.8816], ["O", "2i", 0.4071, 0.7456, 0.1684], ["Cl", "2i", 0.2886, 0.6668, 0.9795]], "relaxed_in": "r²SCAN+rVV10", "starting_structure": "a measured one from the Crystallography Open Database"}, "values": {"filled_shells": {"N 2p": {"electrons_per_atom": 3.6, "centre_eV": -5.8, "lower_mark_eV": -8.9, "upper_mark_eV": -2.1}, "H 1s": {"electrons_per_atom": 0.6, "centre_eV": -5.93, "lower_mark_eV": -9.9, "upper_mark_eV": -3.4}, "Cu 3d": {"electrons_per_atom": 9.4, "centre_eV": -2.32, "lower_mark_eV": -4.3, "upper_mark_eV": -1.2}, "C 2p": {"electrons_per_atom": 3.0, "centre_eV": -5.8, "lower_mark_eV": -8.8, "upper_mark_eV": -3.7}, "O 2p": {"electrons_per_atom": 4.7, "centre_eV": -4.33, "lower_mark_eV": -9.0, "upper_mark_eV": -1.9}, "Cl 3p": {"electrons_per_atom": 1.4, "centre_eV": -8.87, "lower_mark_eV": -9.2, "upper_mark_eV": -7.0}}, "shares_within_0.3_eV_of_the_valence_band_top_percent": {"N 2p": 50, "Cu 3d": 30, "H 1s": 8, "C 2p": 3, "O 2p": 1, "the rest": 8}, "shares_within_0.3_eV_of_the_conduction_band_bottom_percent": {"Cu 3d": 53, "N 2p": 33, "H 1s": 5, "C 2p": 2, "the rest": 8}, "shares_of_the_highest_filled_state_percent": {"N 2p": 50, "Cu 3d": 29, "H 1s": 8, "C 2p": 4, "O 2p": 1, "the rest": 8}, "shares_of_the_lowest_empty_state_percent": {"Cu 3d": 53, "N 2p": 32, "H 1s": 5, "C 2p": 2, "the rest": 8}, "other_spins_edge_below_the_valence_band_top_eV": 0.94, "other_spins_edge_above_the_conduction_band_bottom_eV": 3.09, "top_and_bottom_have_opposite_spins": true}, "ground_state": {"method": "r²SCAN+rVV10", "program": "our DFT code", "energy_above_hull_meV_per_atom": 528, "magnetic_order": "ferromagnetic", "kind_of_order_is_decided_in_this_method": false}, "notes_on_the_results": {"notes": ["The remaining notes are on the crystal's structure and ground state.", "Its volume ends 9% smaller than in the measured structure from which it began. The calculation leaves out thermal and zero-point expansion.", "The magnetic order is undecided, since the lowest states are too close to rank with confidence. The spins lie 7.6 Å or more apart and hardly couple, so they would be paramagnetic at all but the lowest temperatures."]}, "run_times": {"this_property": ["Our DFT code, r²SCAN+rVV10 single point with density of states (47 atoms, 4×4×4 k-mesh, 576-point k-mesh for the density of states, spin-polarised): 3.2 min on 16 vCPUs (AMD EPYC)."]}}